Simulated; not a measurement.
{"formula": "NaVP2S6", "space_group": "Fdd2", "property": "relaxed structure and formation energy", "method": {"name": "r²SCAN", "program": "dft", "known_error": "On compounds other than oxides and halides in our tests, it missed measured formation enthalpies by 0.06 eV per atom and volumes by 1.6% on average. Its competing phases and elements may have used any of our builds. Put on one zero, their energies agreed within 0.13 meV per atom in nine of ten, but about one magnetic run in fifty ended in another state."}, "notes": ["A learned potential took the relaxation's first steps, and DFT finished it. No distortion of lower symmetry was looked for, except any that an order of spins or orbitals brings, so the crystal may be unstable against one.", "The hull is built from a list of measured and predicted phases of these elements, in the same method. Most of those were relaxed by a learned potential and then loosely by DFT, which in a few left the potential's cell as it was.", "In our tests the cohesive energies of 22 transition metals missed by 0.4 eV per atom on average, and a compound carries its elements' errors in proportion.", "A label such as S1 counts that element's sites, in the structure's order.", "The formation energy is relative to bcc Na, bcc V, black P (measured enthalpies usually start from red P or else from white P, which lies higher) and orthorhombic S₈.", "Our list of phases has no other structure of this formula, so none was compared.", "r²SCAN can choose the wrong magnetic order, or give one to a crystal that really has none."], "caution": "Some of these results are doubtful; see the notes after them.", "structure": {"cell": {"a": 8.082, "b": 11.127, "c": 21.215}, "sites": [["Na", "8a", 0, 0, 0], ["V", "8a", 0, 0, 0.3362], ["P", "16b", 0.112, 0.4419, 0.6726], ["S", "16b", 0.0073, 0.2776, 0.8468], ["S", "16b", 0.0279, 0.2345, 0.5055], ["S", "16b", 0.0275, 0.2705, 0.6628]], "relaxed_in": "r²SCAN", "before_relaxation": {"source": "a guess, made by putting other elements into another crystal's structure, and relaxing or resizing it with learned potentials", "space_group": "Fdd2", "cell": {"a": 8.243, "b": 11.187, "c": 21.105}, "sites": [["Na", "8a", 0, 0, 0], ["V", "8a", 0, 0, 0.337], ["P", "16b", 0.1106, 0.4426, 0.6741], ["S", "16b", 0.0012, 0.2762, 0.8481], ["S", "16b", 0.0322, 0.2398, 0.5072], ["S", "16b", 0.0353, 0.2707, 0.6675]]}}, "values": {"formation_energy_eV_per_atom": -0.76, "energy_above_hull_meV_per_atom": 0, "cohesive_energy_eV_per_atom": 3.79, "band_gap_eV": 0.72, "gap_is_direct": false, "least_direct_gap_eV": 0.77, "density_g_per_cm3": 2.29, "volume_Å3_per_atom": 23.85, "magnetic_order": "ferromagnetic", "kind_of_order_is_decided_in_this_method": true, "net_moment_μB_per_formula_unit": 2.0, "dimensions_of_bonding": 3, "is_polar": true, "nearest_neighbours_Å": {"P–S": 2.02, "V–S": 2.43, "Na–S": 2.92}, "neighbours": {"Na": "6 S (2 at 2.92, 2 at 2.94 and 2 at 2.97 Å) [NaS₆ octahedron, angles 79 to 101°]", "V": "6 S (2 at 2.43 and 4 at 2.49 Å) [VS₆ octahedron, angles 82 to 99°]", "P": "3 S (1 at 2.02, 1 at 2.03 and 1 at 2.04 Å) and 1 P at 2.23 Å", "S1": "1 P at 2.02 Å, 1 V at 2.49 Å (P–S–V 84°) and 1 Na at 2.94 Å", "S2": "1 P at 2.03 Å, 1 V at 2.49 Å (P–S–V 107°) and 1 Na at 2.97 Å", "S3": "1 P at 2.04 Å, 1 V at 2.43 Å (P–S–V 85°) and 1 Na at 2.92 Å"}, "shortest_distances_of_other_pairs_Å": {"Na–V": 3.89}, "lowest_mixture_of_other_formulas": [{"formula": "V2P4S13", "space_group": "P-1", "share_of_atoms": 0.339, "formation_energy_eV_per_atom": -0.525, "structure_is_from": "the Materials Project"}, {"formula": "VPS3", "space_group": "C2/m", "share_of_atoms": 0.321, "formation_energy_eV_per_atom": -0.786, "structure_is_from": "the Materials Project"}, {"formula": "Na4P2S6", "space_group": "C2/m", "share_of_atoms": 0.3, "formation_energy_eV_per_atom": -1.012, "structure_is_from": "the Materials Project"}, {"formula": "P4S7", "space_group": "P2_1/c", "share_of_atoms": 0.039, "formation_energy_eV_per_atom": -0.229, "structure_is_from": "the Materials Project"}], "energy_above_that_mixture_meV_per_atom": -17}, "notes_on_the_results": {"notes": ["Through its 6 S, Na shares edges with 2 V, and corners with 2 V and 6 P. Through its 6 S, V shares edges with 2 Na and 2 P, and corners with 2 Na and 2 P. Through its 3 S, P shares an edge with 1 V, and corners with 3 Na and 1 V.", "The relaxed crystal is itself among the listed phases, one built by analogy with a form of NaCrP₂S₆.", "The band gap is indirect, from the zone-boundary point k = (0.5, 0.5, 0.5) to Γ. Both edges of the gap belong to the majority spin. The least direct gap within one spin lies at the zone-boundary point k = (0.5, 0.5, 0.5). Here k is in the reciprocal axes of the conventional cell.", "Without a U, the gap in r²SCAN of a compound with moments on an open d shell can be several times too narrow."]}, "run_times": {"relaxation_and_ground_state": ["The learned potential PET-OMat, first guess at the structure, which DFT may not use (20 atoms): 9 s on 4 vCPUs (AMD EPYC).", "r²SCAN single point, 3 runs (20 atoms, 32 k-points): from 7 s (light settings) to 27 s (spin-polarised) on 4 vCPUs (AMD EPYC), summing to 49 s.", "r²SCAN single point, 11 runs (spin-polarised): from 14 s (20 atoms, 48 k-points, light settings) to 2.5 min (80 atoms, 24 k-points) on 16 vCPUs, summing to 9.2 min.", "r²SCAN relaxation (20 atoms, 48 k-points, spin-polarised, 7 steps): 36 s on 16 vCPUs (AMD EPYC).", "r²SCAN single point with band energies, 2 runs (20 atoms, 96 k-points, spin-polarised): 28 s (bands at 27 k-points) and 44 s (bands at 60 k-points) on 16 vCPUs (AMD EPYC).", "Together these used 3.0 vCPU-hours."]}}